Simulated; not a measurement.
{"property": "adsorption energy", "adsorbate": "SiMeCl3", "adsorbate_name": "trichloro(methyl)silane", "adsorbate_formula": "CH3Cl3Si", "surface": "bare TiN(100)", "series": ["Adsorption of the methylchlorosilanes on bare TiN(100), changing the number of Cl", "Adsorption of SiMeCl3 on the metals, nitrides and oxides that meet in selective deposition, changing the surface"], "definition": "The energy of the slab with one adsorbate, less those of the relaxed clean slab and the free adsorbate, so that a negative one means binding. It has no zero-point, thermal or spin–orbit term.", "method": "Plane-wave PAW DFT, with a dipole correction and Gaussian smearing of 0.2 eV, extrapolated to none. r²SCAN+rVV10 relaxed the slabs at a cutoff of 570 eV with a shifted 2×2 mesh, and their energies are single points with a Γ-centred 3×3 mesh. rev-vdW-DF2 and vdW-DF2 each relaxed the lowest structure and its references again, with no search of its own (so a looser form may be lower in it) and with the slab scaled to its own lattice, at 510 eV (570 for vdW-DF2). The free adsorbate is in a box, at Γ with 0.01 eV of smearing. The DFT code's cutoffs are the middle of a smooth edge, and its single points have its search for lower electronic states. The slab's runs have no spin.", "slab": "The slab was cut from the bulk crystal, with 4 atomic layers. The lowest 2 are held at the bulk's places. Its cell has 52 Ti and 52 N, and one adsorbate on one side, which is 0.86 per nm².", "search": "The learned potential PET-MAD with D3 and another learned potential proposed poses from 240 starts and 48 further moves. DFT took a few steps in 11 trials, and went on to relax 3. The search was for the whole molecule, and didn't look for its reactions, whose products may lie much lower. Starts were put in contact, so a barrier may lie between the gas and a structure here.", "known_errors": "Against 5 measured energies of small molecules on RuO₂, IrO₂ and TiN, r²SCAN+rVV10 failed our check. It missed them by 0.47 eV on average (41% of their mean), mostly binding too strongly. The other methods' errors in the energies were 31% in rev-vdW-DF2, 17% in vdW-DF2 and 36% in RPBE. None of those adsorbates had Cl or Si. Against the RPA on its own structures, on Cu, Ru, Mo and TiN, r²SCAN+rVV10 bound molecules more strongly by 0.42 eV on average (44%, in 38 cases), and atoms and radicals by 0.45 eV (12%, in 17). rev-vdW-DF2 did so by 21% and 13%. In 70 random cases, two searches that were at least as thorough as this one differed by over 0.05 eV in five (by up to 1.2 eV, or about 50%), and in a sixth only one of them found a minimum with the molecule whole. So a lower structure is missed in a few per cent or more. In 25 cases, 1.3 to 2 times the area moved the energy by 0.02 eV on average (1%), and 0.19 at most. On ten metallic faces two more held layers moved CO's and O's energies by 0.06 eV on average (2%), and by 0.13 at most. ", "adsorption_energy_eV": {"r²SCAN+rVV10": -1.78, "rev-vdW-DF2": -1.51, "vdW-DF2": null}, "why_null": {"vdW-DF2": "It didn't keep this form in that functional. It is split into CH3Cl2Si (bonded to the surface's N and Ti) and Cl (bonded to the surface's Ti). Within the adsorbate 1 Si–Cl bond opened. Within the slab 1 Ti–N bond opened."}, "agreement": "The 2 functionals agree on the sign. They span 0.27 eV, or 15% of r²SCAN+rVV10's value.", "lower_product_from_another_start": {"about": "So in r²SCAN+rVV10 the whole adsorbate is at best metastable. The barrier to this wasn't calculated and may be high, and other products may lie lower.", "binding": "It is split into CH3Cl2Si (bonded to the surface's Ti) and Cl (bonded to the surface's Ti). Within the adsorbate 1 Si–Cl bond opened.", "energy_from_the_same_zero_eV": {"r²SCAN+rVV10": -2.44, "rev-vdW-DF2": -2.11, "vdW-DF2": -2.22}}, "log10_of_the_desorption_rate_per_s": {"about": "Only an estimate, which takes the binding energy for the barrier. Its prefactor of 1e16 per second is assumed, and could be off by two or three powers of ten. Each 0.1 eV of error in the energy is about another, and r²SCAN+rVV10 mostly binds too strongly, so the true rate is probably higher, and may lie outside the range. A reaction may come first.", "150 °C": {"r²SCAN+rVV10": -5, "range_over_the_functionals": [-5, -2]}, "300 °C": {"r²SCAN+rVV10": 0, "range_over_the_functionals": [0, 3]}}, "in_r²SCAN+rVV10": {"geometry": {"about": "A bond here is a distance within 0.4 Å of the sum of two covalent radii, or 0.3 Å with H.", "binding": "3 of its Cl are each bonded to 1 Ti of the surface; its Si is bonded to 1 N of the surface.", "bonds_to_the_surface": {"adsorbate Cl (which had bonds to 1 Si) to surface Ti (which had 5 N among its neighbours)": {"ang": [2.52, 2.52, 2.71], "bond_index_ICOBI": [0.32, 0.32, 0.22]}, "adsorbate Si (which had bonds to 1 C and 3 Cl) to surface N (which had bonds to 5 Ti)": {"ang": [1.72], "bond_index_ICOBI": [0.91]}}, "height_of_its_lowest_Si_over_the_outermost_N_and_Ti_ang": 2.1, "its_most_changed_bonds_free_and_adsorbed_ang": {"Si–Cl": [[2.039, 2.345], [2.04, 2.345], [2.04, 2.165]], "Si–C": [[1.838, 1.88]], "C–H": [[1.091, 1.093], [1.091, 1.092], [1.091, 1.092]]}, "largest_move_in_the_slab_but_for_H_ang": {"N": 0.31}, "shortest_distance_to_its_periodic_images_ang": 6.31}, "parts_of_the_energy_eV": {"straining_the_slab": 0.89, "straining_the_adsorbate": 4.08, "between_its_periodic_images_without_the_slab": 0.0, "joining_the_two_in_those_shapes": -6.75}, "rVV10's_term_within_the_whole_eV": -0.62, "bader_charges_e": {"net_on_the_adsorbate's_atoms": -0.04, "at_its_closest_bonds_before_and_after": {"adsorbate Si (which had bonds to 1 C and 3 Cl)": [2.99, 2.91], "surface N (which had bonds to 5 Ti)": [-1.78, -2.13], "adsorbate Cl (which had bonds to 1 Si)": [-0.78, -0.75], "surface Ti (which had 5 N among its neighbours)": [1.84, 1.86]}}, "dipole_of_the_free_adsorbate_debye": 1.95, "work_function_clean_and_covered_eV": [2.78, 3.44], "d_band_centre_of_the_clean_site_from_the_fermi_level_eV": {"Ti": 0.83}, "other_relaxed_structures": [{"binding": "3 of its Cl are each bonded to 1 Ti of the surface; its Si is bonded to 1 Ti of the surface.", "closest_bonds": ["adsorbate Cl (which had bonds to 1 Si) to surface Ti (which had 5 N among its neighbours), 2.53 Å", "adsorbate Cl (which had bonds to 1 Si) to surface Ti (which had 5 N among its neighbours), 2.53 Å"], "energy_from_the_same_zero_eV": -1.64}], "structure": {"about": "In Å, from the slab's nearest atom, with z along the outward normal.", "cell_ang": [[10.77, 0.0, 0.0], [0.0, 10.77, 0.0], [0.0, 0.0, 27.0]], "adsorbate": ["Si 0.00 -0.01 1.72", "C 0.33 -1.66 2.56", "H -0.45 -2.39 2.32", "H 0.31 -1.52 3.64", "H 1.33 -2.03 2.31", "Cl -2.27 -0.39 2.14", "Cl 2.25 0.51 2.14", "Cl -0.41 2.03 2.31"], "nearest_atoms_of_the_slab": ["N 0.00 0.00 0.00", "Ti 2.20 0.44 -0.38", "Ti -2.20 -0.41 -0.38", "Ti -0.43 2.20 -0.39", "Ti 0.42 -2.17 -0.45", "N 2.49 -1.66 -0.34", "N -1.67 -2.49 -0.34", "N 4.17 0.85 -0.35", "N -4.17 -0.83 -0.35", "N -2.50 1.68 -0.36", "N 1.67 2.52 -0.36", "N 0.83 -4.14 -0.31", "N -0.84 4.17 -0.31", "Ti 2.92 -3.71 -0.48", "Ti -1.26 -4.57 -0.47", "Ti 3.72 2.93 -0.47", "Ti -4.58 1.27 -0.48"]}}, "as_the_other_functionals_relaxed_it": {"rev-vdW-DF2": {"lattice_longer_by_percent": 0.1, "bond_from_its_Cl_to_Ti_ang": 2.53}}, "orbital_levels_from_the_vacuum_eV": {"about": "An empty level within 1.2 eV of the vacuum is left out.", "r²SCAN+rVV10": {"free_adsorbate": {"highest_filled": -8.11}}}, "runs_below": "They are those on the slab with its adsorbate, and any that ran out of memory. The references' had like inputs, and are left out with their warnings. The first steps were stopped after six on purpose, which the DFT code can call a failure.", "run_times": ["relaxations with a learned potential, and not DFT (112 atoms): 33 s on one shared H100.", "search for poses with the learned potential PET-MAD-S 1.6.0 and D3 (112 atoms): 674 s on 16 vCPUs (Intel Xeon).", "r²SCAN+rVV10 first steps from several poses in the DFT code, 4 runs (112 atoms): 260 to 988 s each on 8 vCPUs (AMD EPYC).", "r²SCAN+rVV10 relaxation, 2 runs (112 atoms): 84 to 372 s each on 8 vCPUs (AMD EPYC).", "r²SCAN+rVV10 single point, 3 runs (112 atoms): 235 to 463 s each on 16 vCPUs (AMD EPYC).", "run in the DFT code that needed more memory: 362 s on 8 vCPUs (AMD EPYC).", "rev-vdW-DF2 relaxation, 2 runs (112 atoms): 128 to 270 s each on 8 vCPUs (AMD EPYC).", "rev-vdW-DF2 single point, 2 runs (112 atoms): 85 to 338 s each on 16 vCPUs (AMD EPYC, Intel Xeon).", "vdW-DF2 relaxation, 2 runs (112 atoms): 272 to 392 s each on 8 vCPUs (AMD EPYC).", "vdW-DF2 single point, 2 runs (112 atoms): 95 to 104 s each on 16 vCPUs (AMD EPYC)."]}